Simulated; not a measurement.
{"formula": "ScRuGe", "space_group": "Pnma", "property": "Mössbauer parameters", "of": {"nucleus": "99Ru"}, "method": {"name": "r²SCAN", "program": "dft", "known_error": "In our tests its isomer shifts missed 11 measured ones by 0.06 mm/s on average, of a range of 1.9."}, "notes": ["The parameters are for atoms at rest. Velocities are for the γ ray of 89.4 keV. The coupling is eQVzz, for the excited level's tabulated quadrupole moment Q of +231 mb (Stone, IAEA, INDC(NDS)-0833, 2021).", "The isomer shift is against Ru metal, from the density at the nucleus by a straight line that is fitted to the measured shifts of 11 sites. Four of those are complex ions, which we calculated in salts of our own choice. We haven't compared this nucleus's calculated couplings with measured ones."], "values": {"sites": {"Ru": {"isomer_shift_mm_per_s": -0.31, "quadrupole_coupling_mm_per_s": 0.26, "Vzz_1e21_V_per_m2": 3.39, "asymmetry": 0.31, "Vzz_axis": "at 68° to its shortest bond (to Ge)"}}}, "structure": {"cell": {"a": 6.686, "b": 4.243, "c": 7.081}, "sites": [["Sc", "4c", 0.0072, 0.25, 0.1923], ["Ru", "4c", 0.3433, 0.25, 0.9424], ["Ge", "4c", 0.2123, 0.25, 0.6118]], "relaxed_in": "r²SCAN", "starting_structure": "a calculated one from the Alexandria database"}, "ground_state": {"method": "r²SCAN", "program": "dft", "energy_above_hull_meV_per_atom": 77, "magnetic_order": "none"}, "notes_on_the_results": {"notes": ["By Löwdin's projections, Ru's d orbitals hold 7.56 electrons, and dxy + dx²−y² − (dxz + dyz)/2 − dz² is +0.02, with z along the axis of Vzz. These counts move charge from anions to cations, so they compare only between sites with like neighbours, and to about 0.03 electron. A positive imbalance makes Vzz more positive, but uneven p orbitals, which aren't counted, often outweigh it.", "The remaining notes are on the crystal's structure and ground state.", "The crystal lies 77 meV per atom above another structure of this formula, one from the Materials Project in space group P-62m."]}, "run_times": {"this_property": ["r²SCAN single point with electric field gradients, 2 runs (12 atoms): 20 s (450 k-points) and 39 s (924 k-points) on 16 vCPUs (Intel Xeon).", "r²SCAN single point (12 atoms, 450 k-points): 21 s on 16 vCPUs (Intel Xeon).", "Together these used 21 vCPU-minutes."]}}